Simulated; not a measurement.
{"formula": "Sc2CrAgC", "space_group": "P4/mmm", "property": "electric field gradients and quadrupole couplings", "method": {"name": "r²SCAN", "program": "dft", "known_error": "In our tests on 74 crystals, none a known magnet or with a U, 83 quadrupole couplings lay typically 10% from the measured ones, but small ones can be far off, and in four salts with nearly degenerate d orbitals Fe's Mössbauer splittings were mostly 1.6 to 3 times too large."}, "notes": ["The gradients are for atoms at rest. Vzz is the tensor's principal value of largest size. A coupling is the size of eQVzz/h, for the isotope's tabulated quadrupole moment Q (Stone, IAEA, INDC(NDS)-0833, 2021).", "The gradients are those of the magnetic state, whose order, uneven filling of the orbitals or slight distortion can give a site a gradient or an asymmetry that the structure's symmetry forbids. Where it makes a site's atoms differ, the largest is given. An NQR line leaves out the hyperfine field of that order, which would split it.", "The remaining notes are on the crystal's structure and ground state.", "r²SCAN puts the magnetic metals Cr, Fe and Co too low in energy beside many of their compounds, so one that has been made can seem unstable, most of all where that element is among its competing phases.", "r²SCAN can give a metal moments that are too large, or that the real one lacks, and can choose the wrong order."], "caution": "Some of these results are doubtful; see the notes after them.", "values": {"sites": {"Sc": {"Vzz_1e21_V_per_m2": -7.44, "asymmetry": 0.22, "Vzz_axis": "at right angles to c (towards a neighbouring C)", "isotope": "45Sc", "quadrupole_coupling_size_MHz": 39.6, "highest_NQR_line_MHz": 8.43}, "Cr": {"Vzz_1e21_V_per_m2": -15.2, "asymmetry": 0.0, "isotope": "53Cr", "quadrupole_coupling_size_MHz": 55.2, "highest_NQR_line_MHz": 27.6}, "Ag": {"Vzz_1e21_V_per_m2": 6.57, "asymmetry": 0.0}, "C": {"Vzz_1e21_V_per_m2": -2.14, "asymmetry": 0.0}}}, "structure": {"cell": {"a": 4.606, "c": 3.867}, "sites": [["Sc", "2e", 0, 0.5, 0.5], ["Cr", "1a", 0, 0, 0], ["Ag", "1c", 0.5, 0.5, 0], ["C", "1b", 0, 0, 0.5]], "relaxed_in": "r²SCAN", "starting_structure": "a calculated one from the Alexandria database"}, "ground_state": {"method": "r²SCAN", "program": "dft", "energy_above_hull_meV_per_atom": 58, "magnetic_order": "ferromagnetic"}, "notes_on_the_results": {"notes": ["At Cr, Ag and C, a coarser mesh of k-points may change the gradient by up to a quarter, or by 0.04 × 10²¹ V/m² where it is small."]}, "run_times": {"this_property": ["r²SCAN single point with electric field gradients (5 atoms, 4,732 k-points, spin-polarised): 40 s on 16 vCPUs (AMD EPYC).", "r²SCAN single point with electric field gradients (5 atoms, 2,156 k-points, spin-polarised): 73 s on 4 vCPUs (Intel Xeon).", "Together these used 16 vCPU-minutes."]}}